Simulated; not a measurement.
{"formula": "Cs3Pb4Cl12", "space_group": "Im-3", "property": "relaxed structure and formation energy", "method": {"name": "r²SCAN+rVV10", "program": "dft"}, "notes": ["A learned potential took the relaxation's first steps, and DFT finished it. No distortion of lower symmetry was looked for, except any that an order of spins or orbitals brings, so the crystal may be unstable against one.", "The values with spin–orbit coupling rest on a further run, with no atom moved. All the others leave it out. In our tests on four compounds of Pb, formation energies lay 0.12 eV per atom below measured enthalpies on average without the coupling, and 0.03 below with it.", "The hull is built from a list of measured and predicted phases of these elements, in the same method. Most of those were relaxed by a learned potential and then loosely by DFT, which in a few left the potential's cell as it was.", "Without spin–orbit coupling, which lowers free atoms of Tl, Pb, Bi and Po, the cohesive energy is too high.", "The states at the Fermi level are averaged over about 0.1 eV.", "The formation energy is relative to bcc Cs, fcc Pb and Cl₂ molecules.", "Our list of phases has no other structure of this formula, so none was compared."], "caution": "Some of these results are doubtful; see the notes after them.", "values": {"formation_energy_eV_per_atom": -1.659, "energy_above_hull_meV_per_atom": 63, "cohesive_energy_eV_per_atom": 3.26, "band_gap_eV": 0.0, "states_at_fermi_level_per_eV_per_atom": 0.17, "unenhanced_sommerfeld_coefficient_mJ_per_K2_per_mol_of_atoms": 0.41, "density_g_per_cm3": 4.04, "volume_Å3_per_atom": 35.79, "magnetic_order": "none", "formation_energy_with_spin_orbit_eV_per_atom": -1.597, "band_gap_with_spin_orbit_eV": 0.0, "states_at_fermi_level_with_spin_orbit_per_eV_per_atom": 0.17, "dimensions_of_bonding": 3, "is_polar": false, "nearest_neighbours_Å": {"Pb–Cl": 2.79, "Cs–Cl": 3.64}, "neighbours": {"Cs": "12 Cl (4 at 3.64, 4 at 3.80 and 4 at 4.20 Å) [CsCl₁₂ cuboctahedron]", "Pb": "6 Cl at 2.79 Å [PbCl₆ octahedron, angles 86 to 94°]", "Cl": "2 Pb at 2.79 Å (167° apart) and 3 Cs (1 at 3.64, 1 at 3.80 and 1 at 4.20 Å)"}, "lowest_mixture_of_other_formulas": [{"formula": "CsPb2Cl5", "space_group": "I4/mcm", "share_of_atoms": 0.722, "formation_energy_eV_per_atom": -1.71, "structure_is_from": "the Materials Project"}, {"formula": "Cs2PbCl6", "space_group": "Fm-3m", "share_of_atoms": 0.237, "formation_energy_eV_per_atom": -1.689, "structure_is_from": "the Materials Project"}, {"formula": "Cs4PbCl6", "space_group": "R-3c", "share_of_atoms": 0.041, "formation_energy_eV_per_atom": -2.113, "structure_is_from": "the Materials Project"}], "energy_above_that_mixture_meV_per_atom": 63}, "structure": {"cell": {"a": 11.079}, "sites": [["Cs", "6b", 0, 0.5, 0.5], ["Pb", "8c", 0.25, 0.25, 0.25], ["Cl", "24g", 0, 0.2402, 0.2762]], "relaxed_in": "r²SCAN+rVV10", "before_relaxation": {"source": "a calculated one from the Alexandria database", "space_group": "Im-3", "cell": {"a": 11.264}, "sites": [["Cs", "6b", 0, 0.5, 0.5], ["Pb", "8c", 0.25, 0.25, 0.25], ["Cl", "24g", 0, 0.2374, 0.2776]]}}, "notes_on_the_results": {"notes": ["Through its 6 Cl, Pb shares corners with 6 Pb (Pb–Cl–Pb 167°). That count leaves out Cs.", "The relaxed crystal is itself among the listed phases, one from Alexandria.", "No moments survive from a start with parallel spins.", "In our runs, under 1% of the halogen-rich crystals that began from a measured structure were metals without moments. So the real crystal may distort, split its valences or take moments, and have a gap, though HSE06 seldom opened one in such a metal's own structure."], "on_the_method": {"known_error": "On compounds with a large volume per atom in our tests, it missed measured formation enthalpies by 0.06 eV per atom and volumes by 1.7% on average. Its competing phases and elements may have used any of our builds. Put on one zero, their energies agreed within 0.13 meV per atom in nine of ten, but about one magnetic run in fifty ended in another state."}}, "run_times": {"relaxation_and_ground_state": ["The learned potential PET-MAD, first guess at the structure, which DFT may not use (19 atoms): 9 s on 4 vCPUs (AMD EPYC).", "r²SCAN+rVV10 single point, 2 runs (19 atoms): 20 s (4×4×4 k-mesh, light settings) and 27 s (3×3×3 k-mesh, spin-polarised) on 4 vCPUs (Intel Xeon).", "r²SCAN+rVV10 single point (19 atoms, 4×4×4 k-mesh, spin-polarised, light settings): 13 s on 16 vCPUs (Intel Xeon).", "r²SCAN+rVV10 relaxation, 2 runs (19 atoms): 7 s (4×4×4 k-mesh, 5 steps) and 7 s (6×6×6 k-mesh, 2 steps) on 16 vCPUs (AMD EPYC).", "r²SCAN+rVV10 single point with band energies (19 atoms, 4×4×4 k-mesh, bands at 38 k-points): 17 s on 16 vCPUs (Intel Xeon).", "r²SCAN+rVV10 single point with density of states (19 atoms, 3×3×3 k-mesh, 6×6×6 k-mesh for the density of states): 5 s on 16 vCPUs (AMD EPYC).", "r²SCAN+rVV10+SOC single point with density of states (19 atoms, 3×3×3 k-mesh, 6×6×6 k-mesh for the density of states): 23 s on 16 vCPUs (AMD EPYC).", "Together these used 23 vCPU-minutes."]}}